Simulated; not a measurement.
{"property": "how strain changes a hop's barrier", "host": "fcc Ag", "formula": "Ag", "defect": "Si on a site of Ag paired with a vacancy of Ag", "symbol": "Si_Ag–v_Ag", "method": "Plane-wave PAW DFT, in a supercell of 108 sites with 4×4×4 k-points, Methfessel–Paxton smearing of 0.2 eV and the defect's own symmetry, at 0 K and without vibrations, dispersion or spin–orbit coupling. The starts are the lowest form and the highest saddle of the lowest path for long-range travel that a search with elastic bands had found in r²SCAN, without strain and with an older build. That path keeps the vacancy within 4.2 Å of the guest. PBEsol relaxed the atoms to 0.005 eV/Å without strain, and to 0.01 at each strain of the series. The saddle, to twice those forces, came from a minimum-mode search on 2×2×2 k-points that tested its curvature and order once but not its ends, and was mostly followed by relaxations across that mode and our own Newton steps along it. r²SCAN and RPBE each moved the atoms again, without strain. Each method has its own lattice and elastic constants, and its cutoff's middle is 390 eV in PBEsol, 450 eV in r²SCAN and 390 eV in RPBE. Each relaxed cell was searched for lower electronic states of that symmetry. A strained one starts from the unstrained structure and magnetic order, so another form may come lower under strain. Dipoles come from the stress less the perfect supercell's, averaged over the defect's own symmetry.", "known_error": "This kind missed its check against measurements. The main methods missed five measured migration volumes, all small and four of them in metals, by 93% of their mean size on average, and one in its sign. PBEsol came within 15% on average of ten activation volumes of diffusion in Cu, Ag, Au and Al, but those are mostly the vacancy's formation. Five interstitials' anisotropies at rest in bcc metals came within 4% on average, though four were measured only as one range. No compound or saddle's anisotropy was checked. The k-mesh suits the barrier and the migration volume, in which its error mostly cancels, but is coarse for each state's own relaxation volume and dipole. ", "definitions": "Strain and stress are positive in tension. The conventional cell's a lies along x and its b in the plane of x and y, and tensors are listed as xx, yy, zz, yz, xz and xy. The elastic dipole is minus the formation energy's slope in the strain, with the atoms' chemical potentials fixed. The relaxation volume is that energy's slope in the pressure, where 1 Å³ is 6.24 meV/GPa. It's the crystal's change of volume at a fixed number of sites. An atom's listed neighbours are only its nearest, and may leave out bonds that are over about a tenth longer. So these volumes and the series leave out the new site that a vacancy's atom may take elsewhere, which its formation volume and enthalpy would include. The barrier is the saddle's energy over the lowest form's, which needn't lie beside it, and leaves out the defect's formation. The migration dipole is the saddle's less the mean over the lowest form's orientations, and a positive migration volume means that pressure raises the barrier. Under biaxial strain the crystal is a film on the named plane with a free face, and under uniaxial stress a bar along the named direction with free sides, both by linear elasticity. Slopes are for the printed orientation under each equivalent plane or direction. The series takes at each sign the one that lowers the energy most, as if the defect could turn, and does so for the form and the saddle separately, so it gives the easiest copy of this hop, which needn't be enough for long-range travel. The barrier's slopes hold only while a strain splits the lowest form's orientations by less than kT.", "notes": ["In this host even 6×6×6 k-points leave a solute's relaxation volume somewhat uncertain. ", "Another saddle on the path lay within 0.15 eV of this one, and could become the highest under strain."], "host_crystal": {"space_group": "Fm-3m", "a_b_c_Å": {"PBEsol": [4.054, 4.054, 4.054], "r²SCAN": [4.105, 4.105, 4.105], "RPBE": [4.211, 4.211, 4.211]}, "volume_per_atom_Å3": {"PBEsol": 16.65, "r²SCAN": 17.29, "RPBE": 18.67}, "bulk_modulus_GPa": {"PBEsol": 119, "r²SCAN": 103, "RPBE": 74}, "elastic_constants_in_PBEsol_GPa": {"C11": 144, "C12": 106, "C44": 53}}, "lowest_form": {"structure_in_PBEsol": {"point_group_within_0.04_Å": "mm2", "in_words": "One Si has 11 Ag at 2.78 to 2.85 Å, and lies on a site of Ag, which in the perfect crystal has 12 neighbours at a mean 2.87 Å. A site of Ag, which in the perfect crystal has 12 neighbours at a mean 2.87 Å, is empty, with 11 Ag at 2.77 to 2.86 Å and 1 Si at 2.87 Å from its middle.", "nearest_atoms_Å": ["Si 1.02 -1.02 0.00", "Ag -0.99 -0.97 1.93", "Ag 0.97 0.99 1.93", "Ag -0.99 -0.97 -1.93", "Ag 0.97 0.99 -1.93", "Ag 3.00 -3.00 0.00", "Ag -3.02 1.02 2.00", "Ag -1.02 3.02 2.00", "Ag -3.02 1.02 -2.00", "Ag -1.02 3.02 -2.00", "Ag 3.02 -1.01 2.01", "Ag 1.01 -3.02 2.01", "Ag 3.02 -1.01 -2.01", "Ag 1.01 -3.02 -2.01", "Ag -3.02 3.02 0.00", "Ag 3.03 1.00 0.00", "Ag -1.00 -3.03 0.00", "Ag -3.05 -0.99 0.00", "Ag 0.99 3.05 0.00"]}, "Bader_charges_and_volumes_in_PBEsol": "Si +0.21 e and 16.4 Å³", "elastic_dipole_eV": {"PBEsol": [-5.6, -5.6, -7.0, 0.0, 0.0, -0.2], "r²SCAN": [-4.9, -4.9, -6.0, 0.0, 0.0, -0.2], "RPBE": [-3.6, -3.6, -4.7, 0.0, 0.0, -0.1]}, "relaxation_volume_Å3": {"PBEsol": -8.2, "r²SCAN": -8.2, "RPBE": -8.7}}, "saddle": {"structure_in_PBEsol": {"point_group_within_0.04_Å": "mmm", "in_words": "One Si lies between the sites, with 4 Ag at 2.51 Å. A site of Ag, which in the perfect crystal has 12 neighbours at a mean 2.87 Å, is empty, with 11 Ag at 2.79 to 2.89 Å from its middle. A second has the same distances.", "nearest_atoms_Å": ["Si 0.00 0.00 0.00", "Ag -1.00 -1.00 2.06", "Ag 1.00 1.00 2.06", "Ag -1.00 -1.00 -2.06", "Ag 1.00 1.00 -2.06", "Ag -2.98 -0.96 0.00", "Ag 0.96 2.98 0.00", "Ag 2.98 0.96 0.00", "Ag -0.96 -2.98 0.00", "Ag -3.01 3.01 0.00", "Ag 3.01 -3.01 0.00", "Ag -3.02 1.02 2.02", "Ag -1.02 3.02 2.02", "Ag 3.02 -1.02 2.02", "Ag 1.02 -3.02 2.02", "Ag -3.02 1.02 -2.02", "Ag -1.02 3.02 -2.02", "Ag 3.02 -1.02 -2.02", "Ag 1.02 -3.02 -2.02"]}, "Bader_charges_and_volumes_in_PBEsol": "Si +0.40 e and 18.0 Å³", "elastic_dipole_eV": {"PBEsol": [-5.0, -5.0, -2.1, 0.0, 0.0, -0.8], "r²SCAN": [-4.3, -4.3, -1.5, 0.0, 0.0, -0.9], "RPBE": [-3.2, -3.2, -1.1, 0.0, 0.0, -0.8]}, "relaxation_volume_Å3": {"PBEsol": -5.4, "r²SCAN": -5.2, "RPBE": -5.4}}, "hop": {"largest_moves_between_its_ends": "Si by (-2.0, 2.0, 0.0) Å", "barrier_eV": {"PBEsol": 0.46, "r²SCAN": 0.41, "RPBE": 0.38}, "migration_dipole_eV": {"PBEsol": [1.1, 1.1, 4.0, 0.0, 0.0, -0.8], "r²SCAN": [1.0, 1.0, 3.7, 0.0, 0.0, -0.9], "RPBE": [0.8, 0.8, 2.9, 0.0, 0.0, -0.8]}, "migration_volume_Å3": {"PBEsol": 2.8, "r²SCAN": 2.9, "RPBE": 3.3}, "slopes_of_the_barrier": {"meV_per_%_of_biaxial_strain": {"(1 1 1), (1 1 -1)": {"PBEsol": -33, "r²SCAN": -32, "RPBE": -27}, "(1 -1 -1), (1 -1 1)": {"PBEsol": -13, "r²SCAN": -10, "RPBE": -8}}, "meV_per_%_of_strain_under_uniaxial_stress": {"[1 0 0], [0 1 0]": {"PBEsol": 11, "r²SCAN": 10, "RPBE": 7}, "[0 0 1]": {"PBEsol": -31, "r²SCAN": -29, "RPBE": -22}}}, "classical_rates_with_an_assumed_prefactor_of_1e13_per_s": {"at_400_°C": {"log10_of_hops_per_s": {"PBEsol": 9.5, "r²SCAN": 9.9, "RPBE": 10.2}, "factor_at_1_GPa_of_pressure": {"PBEsol": 0.74, "r²SCAN": 0.73, "RPBE": 0.7}, "range_of_the_methods_in_decades": 0.6}}}, "agreement_of_the_methods": "Each of the defect's volumes and slopes has 3 methods. Of the 7 that aren't close to zero, they agree on every sign, and their range is a median 18% of the largest size.", "series_in_PBEsol": {"hydrostatic_pressure": {"volume_change_%": [-1.5, 0.0, 1.5], "pressure_GPa": [1.87, 0.0, -1.7], "lowest_form": {"mean_distance_from_Si_to_its_11_nearest_Ag_Å": [2.8, 2.815, 2.829], "mean_distance_from_an_empty_site_of_Ag_to_its_neighbours_Å": [2.8, 2.817, 2.834]}, "saddle": {"mean_distance_from_Si_to_its_4_nearest_Ag_Å": [2.495, 2.506, 2.517], "mean_distance_from_an_empty_site_of_Ag_to_its_neighbours_less_any_that_has_left_its_site_Å": [2.831, 2.847, 2.862]}, "barrier_eV": [0.494, 0.463, 0.433]}, "biaxial_strain_on_(1 1 1)_unless_another_is_named": {"strain_%": [-2.0, -1.0, 0.0, 1.0, 2.0], "stress_GPa": [-4.72, -2.18, 0.0, 1.84, 3.35], "volume_change_per_unit_strain": 1.12, "lowest_form": {"plane": ["(1 -1 -1)", "(1 -1 -1)", null, "(1 1 1)", "(1 1 1)"], "mean_distance_from_Si_to_its_11_nearest_Ag_Å": [2.791, 2.803, 2.815, 2.825, 2.835], "mean_distance_from_an_empty_site_of_Ag_to_its_neighbours_Å": [2.792, 2.805, 2.817, 2.832, 2.848]}, "saddle": {"plane": ["(1 -1 -1)", "(1 -1 -1)", null, "(1 1 1)", "(1 1 1)"], "mean_distance_from_Si_to_its_4_nearest_Ag_Å": [2.49, 2.497, 2.506, 2.513, 2.522], "mean_distance_from_an_empty_site_of_Ag_to_its_neighbours_less_any_that_has_left_its_site_Å": [2.82, 2.834, 2.847, 2.857, 2.869]}, "barrier_eV": [0.492, 0.478, 0.463, 0.437, 0.418]}, "uniaxial_stress_along_[1 0 0]_unless_another_is_named": {"strain_%": [-1.0, 0.0, 1.0], "stress_GPa": [-0.51, 0.0, 0.56], "volume_change_per_unit_strain": 0.15, "lowest_form": {"direction": ["[0 0 1]", null, "[1 0 0]"], "mean_distance_from_Si_to_its_11_nearest_Ag_Å": [2.811, 2.815, 2.815], "mean_distance_from_an_empty_site_of_Ag_to_its_neighbours_Å": [2.814, 2.817, 2.818]}, "saddle": {"direction": ["[1 0 0]", null, "[0 0 1]"], "mean_distance_from_Si_to_its_4_nearest_Ag_Å": [2.51, 2.506, 2.517], "mean_distance_from_an_empty_site_of_Ag_to_its_neighbours_less_any_that_has_left_its_site_Å": [2.845, 2.847, 2.848]}, "barrier_eV": [0.464, 0.463, 0.441]}}, "run_times": ["PBEsol relaxation and search for lower states of the perfect supercell, in the DFT code (108 atoms): 141 s on 16 vCPUs (AMD EPYC).", "PBEsol relaxation and search for lower states, in the DFT code (107 atoms): 1,349 s on 16 vCPUs (Intel Xeon).", "PBEsol relaxations and searches for lower states under strain of the perfect supercell, in the DFT code, 5 runs (108 atoms): 257 to 901 s each on 16 vCPUs (AMD EPYC).", "PBEsol relaxations and searches for lower states under strain, in the DFT code (107 atoms): 2,155 s on 16 vCPUs (Intel Xeon).", "PBEsol relaxations and searches for lower states under strain, in the DFT code, in which at least one calculation stopped for want of memory, 2 runs (107 atoms): 407 to 1,739 s each on 16 vCPUs (AMD EPYC, Intel Xeon).", "PBEsol relaxations and searches for lower states under strain, in the DFT code, 2 runs (107 atoms): 660 to 1,491 s each on 32 vCPUs (Intel Xeon).", "PBEsol saddle search, in the DFT code (107 atoms): 376 s on 16 vCPUs (AMD EPYC).", "PBEsol saddle search and search for lower states, in the DFT code (107 atoms): 519 s on 16 vCPUs (Intel Xeon).", "PBEsol saddle searches and searches for lower states under strain, in the DFT code, 3 runs (107 atoms): 631 to 3,859 s each on 16 vCPUs (Intel Xeon).", "r²SCAN relaxation and search for lower states of the perfect supercell, in the DFT code (108 atoms): 236 s on 16 vCPUs (AMD EPYC).", "r²SCAN relaxation and search for lower states, in the DFT code, in which at least one calculation stopped for want of memory (107 atoms): 1,205 s on 16 vCPUs (Intel Xeon).", "r²SCAN relaxation and search for lower states, in the DFT code (107 atoms): 766 s on 32 vCPUs (AMD EPYC 9755).", "r²SCAN saddle search and search for lower states, in the DFT code (107 atoms): 1,529 s on 16 vCPUs (Intel Xeon).", "RPBE relaxation and search for lower states of the perfect supercell, in the DFT code (108 atoms): 69 s on 16 vCPUs (AMD EPYC).", "RPBE relaxation and search for lower states, in the DFT code (107 atoms): 445 s on 16 vCPUs (Intel Xeon).", "RPBE saddle search and search for lower states, in the DFT code (107 atoms): 247 s on 16 vCPUs (AMD EPYC)."]}